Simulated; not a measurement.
{"series": "Responses to fields and strains: AlN with 8 X on cation sites and 8 Hf on cation sites, in a cell of 48 formula units, as a film at +2% strain", "what_changes": "the element X", "about": "These values are gathered from the members' own records, and the series may have further members that aren't given here. A pair of members is compared in the methods that have both. The methods disagree on it if two put it in opposite orders, each by more than any stated margin, and it's otherwise too close to tell if one is within that margin. Signs are counted likewise. A percentage is null where the mean size is within the margin. Agreement between methods doesn't show that they're right.", "quantities": [{"quantity": "the wurtzite phase's static permittivity along c", "methods_and_checks": ["DFT, for one domain at 0 K, from structures that the learned potential PET-MAD proposed. Each functional has its own relaxations. Against measurements, the static permittivity of stress-free cells in r²SCAN+rVV10 had errors of −35 to +15% (9 values) in AlN and its alloys."], "members": [{"member": "Mg", "r²SCAN+rVV10": 13.43, "r²SCAN": 13.32, "PBEsol": 14.61, "LDA": 14.48}, {"member": "Ca", "r²SCAN+rVV10": 13.11, "r²SCAN": 13.28, "PBEsol": 14.11, "LDA": 13.79}, {"member": "Zn", "r²SCAN+rVV10": 14.09, "r²SCAN": 14.1, "PBEsol": 15.33, "LDA": 15.0}], "agreement": {"margin": 0.05, "all methods": {"on_each_member's_sign": {"agree": 3, "disagree": 0}, "on_each_pair's_order": {"agree": 2, "disagree": 0, "too_close_to_tell": 1}}, "r²SCAN against r²SCAN+rVV10": {"on_each_member's_sign": {"agree": 3, "disagree": 0}, "on_each_pair's_order": {"agree": 2, "disagree": 0, "too_close_to_tell": 1}, "mean_difference": 0.0233, "mean_absolute_difference_as_percent_of_the_mean_size": 0.7, "mean_absolute_difference_in_changes_between_members_as_percent_of_their_mean_size": 28.6}, "PBEsol against r²SCAN+rVV10": {"on_each_member's_sign": {"agree": 3, "disagree": 0}, "on_each_pair's_order": {"agree": 3, "disagree": 0}, "mean_difference": 1.14, "mean_absolute_difference_as_percent_of_the_mean_size": 8.4, "mean_absolute_difference_in_changes_between_members_as_percent_of_their_mean_size": 24.5}, "LDA against r²SCAN+rVV10": {"on_each_member's_sign": {"agree": 3, "disagree": 0}, "on_each_pair's_order": {"agree": 3, "disagree": 0}, "mean_difference": 0.88, "mean_absolute_difference_as_percent_of_the_mean_size": 6.5, "mean_absolute_difference_in_changes_between_members_as_percent_of_their_mean_size": 37.8}}}, {"quantity": "the wurtzite phase's e33, in C/m²", "methods_and_checks": ["DFT, for one domain at 0 K, from structures that the learned potential PET-MAD proposed. Each functional has its own relaxations. Against measurements, the constants e of stress-free cells in r²SCAN+rVV10 had errors of −13 to +24% (14 values) in AlN and its alloys."], "members": [{"member": "Mg", "r²SCAN+rVV10": 3.1, "r²SCAN": 2.99, "PBEsol": 3.28, "LDA": 3.43}, {"member": "Ca", "r²SCAN+rVV10": 2.23, "r²SCAN": 2.11, "PBEsol": 2.41, "LDA": 2.58}, {"member": "Zn", "r²SCAN+rVV10": 2.72, "r²SCAN": 2.63, "PBEsol": 2.89, "LDA": 3.0}], "agreement": {"margin": 0.015, "all methods": {"on_each_member's_sign": {"agree": 3, "disagree": 0}, "on_each_pair's_order": {"agree": 3, "disagree": 0}}, "r²SCAN against r²SCAN+rVV10": {"on_each_member's_sign": {"agree": 3, "disagree": 0}, "on_each_pair's_order": {"agree": 3, "disagree": 0}, "mean_difference": -0.107, "mean_absolute_difference_as_percent_of_the_mean_size": 4.0, "mean_absolute_difference_in_changes_between_members_as_percent_of_their_mean_size": 3.4}, "PBEsol against r²SCAN+rVV10": {"on_each_member's_sign": {"agree": 3, "disagree": 0}, "on_each_pair's_order": {"agree": 3, "disagree": 0}, "mean_difference": 0.177, "mean_absolute_difference_as_percent_of_the_mean_size": 6.6, "mean_absolute_difference_in_changes_between_members_as_percent_of_their_mean_size": 1.1}, "LDA against r²SCAN+rVV10": {"on_each_member's_sign": {"agree": 3, "disagree": 0}, "on_each_pair's_order": {"agree": 3, "disagree": 0}, "mean_difference": 0.32, "mean_absolute_difference_as_percent_of_the_mean_size": 11.9, "mean_absolute_difference_in_changes_between_members_as_percent_of_their_mean_size": 8.0}}}, {"quantity": "the wurtzite phase's d33 with its plane clamped, in pm/V", "methods_and_checks": ["DFT, for one domain at 0 K, from structures that the learned potential PET-MAD proposed. Each functional has its own relaxations. Against measurements, the constants d of stress-free cells in r²SCAN+rVV10 had errors of −22 to +28% (9 values) in AlN and its alloys."], "members": [{"member": "Mg", "r²SCAN+rVV10": 17.39, "r²SCAN": 16.52, "PBEsol": 21.11, "LDA": 21.44}, {"member": "Ca", "r²SCAN+rVV10": 11.85, "r²SCAN": 11.12, "PBEsol": 14.34, "LDA": 14.93}, {"member": "Zn", "r²SCAN+rVV10": 12.43, "r²SCAN": 11.95, "PBEsol": 14.65, "LDA": 14.46}], "agreement": {"margin": 0.05, "all methods": {"on_each_member's_sign": {"agree": 3, "disagree": 0}, "on_each_pair's_order": {"agree": 2, "disagree": 1}}, "r²SCAN against r²SCAN+rVV10": {"on_each_member's_sign": {"agree": 3, "disagree": 0}, "on_each_pair's_order": {"agree": 3, "disagree": 0}, "mean_difference": -0.693, "mean_absolute_difference_as_percent_of_the_mean_size": 5.0, "mean_absolute_difference_in_changes_between_members_as_percent_of_their_mean_size": 7.0}, "PBEsol against r²SCAN+rVV10": {"on_each_member's_sign": {"agree": 3, "disagree": 0}, "on_each_pair's_order": {"agree": 3, "disagree": 0}, "mean_difference": 2.81, "mean_absolute_difference_as_percent_of_the_mean_size": 20.2, "mean_absolute_difference_in_changes_between_members_as_percent_of_their_mean_size": 27.1}, "LDA against r²SCAN+rVV10": {"on_each_member's_sign": {"agree": 3, "disagree": 0}, "on_each_pair's_order": {"agree": 2, "disagree": 1}, "mean_difference": 3.05, "mean_absolute_difference_as_percent_of_the_mean_size": 22.0, "mean_absolute_difference_in_changes_between_members_as_percent_of_their_mean_size": 36.5}}}, {"quantity": "the wurtzite phase's thickness coupling kt², in %", "methods_and_checks": ["DFT, for one domain at 0 K, from structures that the learned potential PET-MAD proposed. Each functional has its own relaxations. Against measurements, the coupling of stress-free cells in r²SCAN+rVV10 had errors of −4 to +94% (7 values) in AlN and its alloys."], "members": [{"member": "Mg", "r²SCAN+rVV10": 31.2, "r²SCAN": 29.5, "PBEsol": 34.8, "LDA": 36.5}, {"member": "Ca", "r²SCAN+rVV10": 18.6, "r²SCAN": 16.6, "PBEsol": 21.6, "LDA": 24.0}, {"member": "Zn", "r²SCAN+rVV10": 21.3, "r²SCAN": 20.1, "PBEsol": 23.8, "LDA": 24.6}], "agreement": {"margin": 0.15, "all methods": {"on_each_member's_sign": {"agree": 3, "disagree": 0}, "on_each_pair's_order": {"agree": 3, "disagree": 0}}, "r²SCAN against r²SCAN+rVV10": {"on_each_member's_sign": {"agree": 3, "disagree": 0}, "on_each_pair's_order": {"agree": 3, "disagree": 0}, "mean_difference": -1.63, "mean_absolute_difference_as_percent_of_the_mean_size": 6.9, "mean_absolute_difference_in_changes_between_members_as_percent_of_their_mean_size": 6.3}, "PBEsol against r²SCAN+rVV10": {"on_each_member's_sign": {"agree": 3, "disagree": 0}, "on_each_pair's_order": {"agree": 3, "disagree": 0}, "mean_difference": 3.03, "mean_absolute_difference_as_percent_of_the_mean_size": 12.8, "mean_absolute_difference_in_changes_between_members_as_percent_of_their_mean_size": 8.7}, "LDA against r²SCAN+rVV10": {"on_each_member's_sign": {"agree": 3, "disagree": 0}, "on_each_pair's_order": {"agree": 3, "disagree": 0}, "mean_difference": 4.67, "mean_absolute_difference_as_percent_of_the_mean_size": 19.7, "mean_absolute_difference_in_changes_between_members_as_percent_of_their_mean_size": 16.7}}}, {"quantity": "the wurtzite phase's C33, in GPa", "methods_and_checks": ["DFT, for one domain at 0 K, from structures that the learned potential PET-MAD proposed. Each functional has its own relaxations. Against measurements, the stiffness of stress-free cells in r²SCAN+rVV10 had errors of −16 to +14% (19 values) in AlN and its alloys."], "members": [{"member": "Mg", "r²SCAN+rVV10": 178.0, "r²SCAN": 181.0, "PBEsol": 155.0, "LDA": 160.0}, {"member": "Ca", "r²SCAN+rVV10": 189.0, "r²SCAN": 190.0, "PBEsol": 168.0, "LDA": 173.0}, {"member": "Zn", "r²SCAN+rVV10": 219.0, "r²SCAN": 220.0, "PBEsol": 197.0, "LDA": 208.0}], "agreement": {"margin": 1.5, "all methods": {"on_each_member's_sign": {"agree": 3, "disagree": 0}, "on_each_pair's_order": {"agree": 3, "disagree": 0}}, "r²SCAN against r²SCAN+rVV10": {"on_each_member's_sign": {"agree": 3, "disagree": 0}, "on_each_pair's_order": {"agree": 3, "disagree": 0}, "mean_difference": 1.67, "mean_absolute_difference_as_percent_of_the_mean_size": 0.9, "mean_absolute_difference_in_changes_between_members_as_percent_of_their_mean_size": 4.9}, "PBEsol against r²SCAN+rVV10": {"on_each_member's_sign": {"agree": 3, "disagree": 0}, "on_each_pair's_order": {"agree": 3, "disagree": 0}, "mean_difference": -22.0, "mean_absolute_difference_as_percent_of_the_mean_size": 11.3, "mean_absolute_difference_in_changes_between_members_as_percent_of_their_mean_size": 4.9}, "LDA against r²SCAN+rVV10": {"on_each_member's_sign": {"agree": 3, "disagree": 0}, "on_each_pair's_order": {"agree": 3, "disagree": 0}, "mean_difference": -15.0, "mean_absolute_difference_as_percent_of_the_mean_size": 7.7, "mean_absolute_difference_in_changes_between_members_as_percent_of_their_mean_size": 17.1}}}]}